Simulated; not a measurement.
{"formula": "AsS2", "space_group": "P2_1", "property": "dielectric response", "method": {"name": "r²SCAN perturbation theory for the field, and r²SCAN+rVV10 finite displacements for the vibrations, at 0 K", "program": "our DFT code", "known_error": "In our tests against measurements, in r²SCAN, electronic permittivities of main-group and closed-shell compounds were typically 4% too high (65 crystals), and static ones under 20 were 4% off (85, mostly measured at room temperature)."}, "notes": ["In our tests on crystals that have gaps under 1.5 eV and no Pb or Bi, the electronic permittivity was up to 40% off.", "The indices and the reflectance, at normal incidence, hold well below the gap and above the vibrations, and the polarisability is by Clausius and Mossotti's relation. A single permittivity is a mean over directions, and the single index and the reflectance follow from the mean electronic permittivity. The principal indices are listed lowest first, and the birefringence is their spread.", "Tensors have x along a and y in the plane of a and b, and a Born tensor is that of the atom at its site's listed position, with a row for each direction of the field. An element's sites are numbered in the structure's order.", "The listed frequencies are harmonic, at Γ and transverse, with each degenerate set given once. Stability away from Γ wasn't calculated.", "The static permittivity is for a cell that keeps its shape, so it leaves out any part from a piezoelectric strain.", "The remaining notes are on the crystal's structure and ground state.", "The gap in r²SCAN+rVV10 is typically 20 to 30% too narrow, by our tests."], "caution": "The crystal's structure or ground state is in some doubt; see the notes after the results.", "values": {"static_permittivity": 10.3, "electronic_permittivity": 7.41, "ionic_permittivity": 2.87, "refractive_index": 2.72, "principal_refractive_indices": [2.588, 2.732, 2.842], "birefringence": 0.254, "reflectance_below_the_gap": 0.214, "electronic_polarisability_Å3_per_formula_unit": 11.1, "static_permittivity_tensor": [[9.79, 0, -0.21], [0, 7.42, 0], [-0.21, 0, 13.6]], "electronic_permittivity_tensor": [[7.46, 0, 0.01], [0, 6.7, 0], [0.01, 0, 8.08]], "born_charges_e": [{"site": "As1", "mean": 2.0, "tensor": [[2.32, 1.14, -0.19], [0.21, 1.38, -0.01], [0.15, 0.65, 2.31]]}, {"site": "As2", "mean": 2.53, "tensor": [[1.95, -0.34, -0.05], [-0.16, 1.96, 0.41], [-0.6, 0.68, 3.68]]}, {"site": "As3", "mean": 2.56, "tensor": [[2.31, -0.17, -0.07], [0.07, 1.42, 0.12], [-0.7, 0.45, 3.95]]}, {"site": "As4", "mean": 2.0, "tensor": [[2.1, -1.06, -0.09], [-0.11, 1.62, 0.04], [0.33, -0.73, 2.29]]}, {"site": "S1", "mean": -1.49, "tensor": [[-1.09, 0.81, -0.32], [0.18, -1.32, 0.17], [-0.52, 0.64, -2.06]]}, {"site": "S2", "mean": -1.61, "tensor": [[-1.27, 0.26, 0.26], [0, -1.82, -0.19], [0.88, -0.45, -1.73]]}, {"site": "S3", "mean": -0.75, "tensor": [[-0.86, 0.05, -0.08], [0.01, -0.16, 0.23], [0.26, -0.25, -1.24]]}, {"site": "S4", "mean": -0.81, "tensor": [[-1.21, -0.54, 0.38], [-0.18, -0.18, -0.18], [-0.13, 0.08, -1.06]]}, {"site": "S5", "mean": -1.28, "tensor": [[-1.13, 0.15, 0.19], [0.19, -1.02, -0.23], [0.75, -0.55, -1.7]]}, {"site": "S6", "mean": -1.5, "tensor": [[-1.13, 0.69, -0.32], [0.14, -1.26, 0.18], [-0.47, 0.59, -2.13]]}, {"site": "S7", "mean": -0.74, "tensor": [[-1.06, -0.3, 0.36], [0.09, -0.17, -0.16], [-0.22, 0.25, -0.98]]}, {"site": "S8", "mean": -0.91, "tensor": [[-0.93, 0.19, -0.08], [0.09, -0.45, 0.21], [0.28, -0.27, -1.33]]}], "infrared_active_frequencies_cm-1": [30, 42, 67, 69, 71, 72, 73, 75, 77, 79, 81, 83, 84, 110, 112, 115, 117, 120, 121, 130, 132, 146, 148, 151, 154, 155, 159, 169, 171, 174, 178, 179, 184, 190, 191, 208, 208, 209, 213, 247, 251, 270, 271, 275, 276, 285, 287, 298, 298, 304, 305, 312, 315, 323, 327, 329, 331, 361, 365, 370, 373, 376, 382, 387, 391, 479, 480, 493, 493], "permittivity_that_each_adds": [0.01, 0.01, 0.12, 0.0, 0.02, 0.01, 0.0, 0.01, 0.4, 0.0, 0.07, 0.01, 0.0, 0.0, 0.0, 0.0, 0.01, 0.33, 0.01, 0.0, 0.0, 0.08, 0.0, 0.0, 0.0, 0.01, 0.34, 0.01, 0.01, 0.0, 0.0, 0.0, 0.0, 0.0, 0.0, 0.0, 0.03, 0.0, 0.02, 0.13, 0.0, 0.0, 0.4, 0.22, 0.0, 0.0, 0.16, 0.02, 0.0, 0.0, 0.01, 0.0, 0.1, 0.02, 0.0, 0.06, 0.0, 0.02, 0.01, 0.0, 0.0, 0.12, 0.01, 0.02, 0.02, 0.0, 0.0, 0.0, 0.0], "other_optical_frequencies_cm-1": [], "highest_polar_longitudinal_frequency_cm-1": 493}, "structure": {"cell": {"a": 7.154, "b": 10.007, "c": 7.923, "beta": 106.17}, "sites": [["As", "2a", 0.0354, 0, 0.3759], ["As", "2a", 0.1107, 0.5092, 0.1562], ["As", "2a", 0.2676, 0.2839, 0.9375], ["As", "2a", 0.4055, 0.2906, 0.4684], ["S", "2a", 0.051, 0.2848, 0.6595], ["S", "2a", 0.0532, 0.2877, 0.1117], ["S", "2a", 0.237, 0.9742, 0.6591], ["S", "2a", 0.2692, 0.0007, 0.2194], ["S", "2a", 0.3186, 0.5055, 0.9783], ["S", "2a", 0.3191, 0.5065, 0.4359], ["S", "2a", 0.3616, 0.7884, 0.6858], ["S", "2a", 0.3956, 0.8155, 0.2457]], "relaxed_in": "r²SCAN+rVV10", "starting_structure": "a calculated one from the Materials Project"}, "ground_state": {"method": "r²SCAN+rVV10", "program": "our DFT code", "energy_above_hull_meV_per_atom": 19, "magnetic_order": "none"}, "notes_on_the_results": {"notes": ["Of the 2.87 that the ions add to the mean permittivity, 0.40 comes from the vibration at 271 cm⁻¹ (kinetic energy 72% S and 28% As), 0.40 from that at 77 cm⁻¹ (55% As and 45% S) and 0.34 from that at 159 cm⁻¹ (73% S and 27% As). The lowest vibration that adds 0.1 or more is at 67 cm⁻¹ (68% As and 32% S), and adds 0.12. The polar vibrations' mean frequency, weighted by what each adds and taken over inverse squares, is 128 cm⁻¹. That leaves out those under 67 cm⁻¹, which together add only 0.01.", "The lowest optical vibration's kinetic energy is 53% As and 47% S, and the highest one's 100% S.", "The remaining notes are on the crystal's structure and ground state.", "Only estimates put some other structures of this formula higher, so one may still be lower. They rest partly on a stored DFT result in ABINIT's r²SCAN, shifted by a fit to the scale of our DFT code's r²SCAN+rVV10, and partly on a structure that a learned potential relaxed, and DFT didn't."]}, "run_times": {"this_property": ["Our DFT code, r²SCAN+rVV10 finite-difference Γ-point phonons with their ground state (24 atoms, 40 k-points): 32 min on 16 vCPUs (AMD EPYC).", "Our DFT code, r²SCAN DFPT permittivity and Born charges with their ground state (24 atoms, 40 k-points, 192-point k-mesh for the field's response in a reduced basis): 9.3 min on 16 vCPUs (AMD EPYC).", "Together these used 11 vCPU-hours."]}}